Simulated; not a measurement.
{"formula": "Li2O", "space_group": "Pnma", "property": "doping limits", "method": {"name": "r²SCAN supercells of the charged native defects, at one k-point, corrected for their size, and set against HSE06's band edges", "program": "VASP 6.6.1, with our DFT code for the band edges and the permittivity, and pydefect 0.10.1 for the correction", "known_error": "Where two crystals' limits differed by 0.75 eV or more, the one with the lower value had reached the higher measured carrier density in 26 of 26 p-type pairs, mostly against three oxides, and 36 of 47 n-type ones, and in wide gaps the limits can be too hopeful by 0.7 eV or more."}, "notes": ["The limits are from vacancies of Li and O; interstitial Li and O; the antisites O on Li and Li on O. Net charges are in brackets, with any spin. With its electrons paired, each is taken at its usual charges, or, if it has none, at growing charges of both signs, up to one that is too great for it, and beyond 4 only as far as its ions' full charges lead. Unpaired electrons are tried where one of those states has a level for them. A listed state needn't be the defect's stable one anywhere in the gap, and at a high charge may include carriers that the host traps beside it. The supercell has 96 atoms, and its images lie 9.9 Å apart. There, at one mean-value k-point, away from Γ, VASP relaxed 40 defect structures with PBEsol, and then, with r²SCAN, each defect's best at each charge that it held. A relaxation stops, often at its first step in the second functional, once it is predicted to gain under 4 meV more in the first or 8 meV in the second, and that gain is counted. One that runs out of steps may have up to 50 meV left. The size correction (after Kumagai and Oba) uses a static permittivity of 11.6 to 14.8 by axis.", "A limit is the Fermi level at which the first of these native defects costs nothing, and says nothing of whether a dopant dissolves or is shallow.", "The remaining notes are on the crystal's structure and ground state.", "The gap in r²SCAN is typically 20 to 30% too narrow, by our tests."], "caution": "Some of these results are doubtful; see the notes after them.", "values": {"host_band_gap_eV": 7.49, "p_type_limit_above_valence_band_eV": 0.23, "n_type_limit_below_conduction_band_eV": 3.1, "growth_for_these_limits": "the best for each doping", "are_only_lower_bounds": true}, "structure": {"cell": {"a": 5.054, "b": 3.089, "c": 5.813}, "sites": [["Li", "4c", 0.011, 0.25, 0.159], ["Li", "4c", 0.141, 0.25, 0.5799], ["O", "4c", 0.2541, 0.25, 0.9005]], "relaxed_in": "r²SCAN", "starting_structure": "a calculated one from the Materials Cloud three-dimensional crystals database, as copied in the data set Massive Atomic Diversity"}, "ground_state": {"method": "r²SCAN", "program": "our DFT code", "energy_above_hull_meV_per_atom": 89, "magnetic_order": "none"}, "notes_on_the_results": {"notes": ["Aligned by the mean electrostatic potential, HSE06's valence-band top lies 0.83 eV below r²SCAN's, and its conduction-band bottom 0.07 eV above r²SCAN's, whose gap is 6.59 eV with the supercell's settings. The chemical potentials are bounded by the crystal's competing phases, calculated in our DFT code with r²SCAN at 0 K, and by O₂ at 1000 K and 1 bar, with free energies from CODATA and the NIST-JANAF tables. Any lower form of its own formula is ignored.", "p-type limit: 0.23 eV, counted from the valence-band top into the gap. With the Fermi level there, the O vacancy (2+) costs nothing. This is in the growth that favours p-type doping most, with chemical potentials, counted from the elements at 0 K, of −2.29 eV for Li and −1.10 eV for O, in equilibrium with O₂ gas at 1000 K and 1 bar.", "In that growth, with the Fermi level at the valence-band top, the formation energies, in the order in which the donors would pin it, are −0.47 eV for the O vacancy (2+), 0.26 eV for Li on O (3+), 0.26 eV for interstitial Li (+), 2.69 eV for Li on O (2+, spin 1/2), 2.18 eV for the O vacancy (+, spin 1/2) and 6.38 eV for Li on O (+). Around the O vacancy (2+), its 7 nearest Li (at first 1.94 to 2.07 Å away) move about 0.3 Å outwards.", "n-type limit: 3.10 eV, counted from the conduction-band bottom into the gap. With the Fermi level there, the Li vacancy (−) costs nothing. This is in the growth that favours n-type doping most, with chemical potentials, counted from the elements at 0 K, of 0.00 eV for Li and −5.68 eV for O, in equilibrium with elemental Li.", "In that growth, with the Fermi level at the conduction-band bottom, the formation energies, in the order in which the acceptors would pin it, are −3.10 eV for the Li vacancy (−), −5.24 eV for O on Li (3−), −1.50 eV for interstitial O (2−), −1.03 eV for O on Li (2−, spin 1/2), 2.57 eV for interstitial O (−, spin 1/2), 3.05 eV for O on Li (−) and 4.65 eV for Li on O (−). For Li on O (3−) and Li on O (2−) there is only a rough estimate from PBEsol, by which each would pin the Fermi level later. Around the Li vacancy (−), its 3 nearest O (at first 1.94 to 2.07 Å away) move about 0.15 Å outwards, and its 3 nearest Li (at first 2.30 to 2.33 Å away) move about 0.25 Å inwards.", "HSE06 often falls short in a gap this wide. DD-RSH-CAM, a hybrid whose exact exchange follows the crystal's screening in r²SCAN, puts the band edges 9.7 eV apart, by our DFT code and without spin–orbit coupling. In oxides that is often 0.5 eV or more too wide. With its edges in place of HSE06's, the same defects would give a p-type limit of 1.85 eV and an n-type limit of 3.72 eV. That can't be trusted across so large a difference, but the limits from HSE06 are probably too hopeful.", "O on Li (+) is left out, since it doesn't hold that charge here, and takes electrons from the valence band or from distant atoms. Whether a defect holds a charge was tested only in PBEsol or r²SCAN, so a state that is left out might be held with the Fermi level between r²SCAN's band edge and HSE06's. The p-type limit lies beyond r²SCAN's own band edge, so such a state could pin the Fermi level sooner.", "A self-trapped hole in the perfect crystal, which isn't counted here, costs nothing with the Fermi level 0.61 eV above the valence-band top, so by this method it pins the Fermi level there first.", "The remaining notes are on the crystal's structure and ground state.", "The crystal lies 89 meV per atom above another structure of this formula, a measured one (COD 4121514) in space group Fm-3m."]}, "run_times": {"this_property": ["Our DFT code, r²SCAN single point (12 atoms, 108 k-points): 5 s on 4 vCPUs (AMD EPYC).", "Our DFT code, HSE06 single point (12 atoms, 72 k-points): 8 s on 16 vCPUs (AMD EPYC).", "Our DFT code, r²SCAN single point with band energies (12 atoms, 250 k-points, bands at 4 k-points): 6 s on 4 vCPUs (AMD EPYC).", "Our DFT code, r²SCAN DFPT Γ-point phonons, permittivity and Born charges with their ground state (12 atoms, 108 k-points, further k-points of its own for the field's response): 8 s on 16 vCPUs (AMD EPYC).", "pydefect, finite-size charge corrections, 53 runs: 1 to 3 s each on 4 vCPUs, summing to 1.9 min.", "Our DFT code, r²SCAN DFPT permittivity and Born charges with their ground state (12 atoms, 108 k-points, further k-points of its own for the field's response): 3 s on 16 vCPUs (AMD EPYC).", "Our DFT code, RPA@r²SCAN dielectric matrix at one q-point with its ground state (12 atoms, 4 k-points, 815 empty bands, 150 eV screening cutoff): 10 s on 4 vCPUs (AMD EPYC).", "Our DFT code, DD-RSH-CAM single point (12 atoms, 72 k-points): 14 s on 16 vCPUs (AMD EPYC).", "Its runs, timed or not, include those on the perfect crystal, and any on an element, but not those behind its hull of competing phases."]}}